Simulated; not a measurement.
{"formula": "Cu3VS4", "space_group": "P-43m", "property": "point defect", "of": {"defect": "P on S's site"}, "method": {"name": "HSE06 supercell at one k-point, with the atoms held where r²SCAN left them after a search in PBEsol, and corrected for its size", "program": "VASP 6.6.1, with our DFT code for the band gap and the permittivities, and pydefect 0.10.1 for the correction", "known_error": "Only two deep acceptors' levels were checked, which were 0.06 and 0.13 eV deeper than measured."}, "notes": ["Charges from +1 to −1 were calculated, in a supercell of 64 atoms whose images lie 10.8 Å apart. There, at one mean-value k-point, away from Γ, VASP relaxed seven defect structures with PBEsol, and then, with r²SCAN, the best at each charge that the defect held. A relaxation stops, often at its first step in the second functional, once it is predicted to gain under 4 meV more in the first or 8 meV in the second, and that gain is counted. One that runs out of steps may have up to 50 meV left. The size correction (after Kumagai and Oba) uses a static permittivity of 7.2.", "Only the nearest neighbours are listed, so longer bonds may be left out.", "The remaining notes are on the crystal's structure and ground state.", "r²SCAN puts Cu's and Ag's filled d levels too high, so such a compound's gap is typically 0.6 to 1.1 eV too narrow, and can close."], "values": {"host_band_gap_eV": 2.04, "stable_charges": [0, -1], "transition_levels": [{"charges": "0/-1", "above_valence_band_eV": 0.77, "below_conduction_band_eV": 1.27}]}, "structure": {"cell": {"a": 5.375}, "sites": [["Cu", "3c", 0, 0.5, 0.5], ["V", "1b", 0.5, 0.5, 0.5], ["S", "4e", 0.2632, 0.2632, 0.2632]], "relaxed_in": "r²SCAN", "starting_structure": "a measured one from the Crystallography Open Database"}, "ground_state": {"method": "r²SCAN", "program": "our DFT code", "energy_above_hull_meV_per_atom": 0, "magnetic_order": "none"}, "notes_on_the_results": {"notes": ["VASP then ran HSE06 on three of the defect's structures and on the perfect cell, with the atoms held. Those are the states that were stable in r²SCAN or might become so, and the hybrid hasn't tested any other charge. The valence-band top is the perfect cell's highest level, moved by r²SCAN's step from its k-point to the true top, and the gap of 2.0 eV is HSE06's by our DFT code.", "As the Fermi level rises through the gap, the defect's charge goes from 0 to −1. (0/−1) lies 0.77 eV above the valence-band top and 1.27 eV below the conduction-band bottom. No positive state was found to be stable in the gap (though the crossing (+1/0) lies only 0.01 eV inside the valence band).", "Counting from the valence-band top, the study from r²SCAN's energies, in the same gap, has (0/−1) at 0.94 eV.", "At a charge of −1, it has 1 V at 2.24 Å and 3 Cu at 2.28 Å, where S had 1 V at 2.20 Å and 3 Cu at 2.29 Å. At a charge of 0, with one unpaired electron and 54% of the atoms' spin on one P, two Cu and one S, it has 1 V at 2.24 Å and 3 Cu at 2.25 to 2.30 Å, where S had 1 V at 2.20 Å and 3 Cu at 2.29 Å."]}, "run_times": {"this_property": ["Our DFT code, r²SCAN single point (8 atoms, 54 k-points): 7 s on 4 vCPUs (AMD EPYC).", "Our DFT code, HSE06 single point with band energies (8 atoms, 5×5×5 k-mesh, bands at 4 k-points): 64 s on 16 vCPUs (AMD EPYC).", "Our DFT code, r²SCAN single point with band energies (8 atoms, 128 k-points, bands at 4 k-points): 7 s on 4 vCPUs (AMD EPYC).", "Our DFT code, r²SCAN DFPT Γ-point phonons, permittivity and Born charges with their ground state (8 atoms, 5×5×5 k-mesh, further k-points of its own for the field's response): 19 s on 16 vCPUs (AMD EPYC).", "pydefect, finite-size charge corrections, 14 runs: 2 to 4 s each on 4 vCPUs, summing to 34 s.", "Its runs, timed or not, include those on the perfect crystal, and the semilocal search for the defect's structures."]}}